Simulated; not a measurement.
{"formula": "Mg9In2Al", "space_group": "P4/mmm", "property": "relaxed structure and formation energy", "method": {"name": "r²SCAN", "program": "dft", "known_error": "On alloys and other crystals with few anions or none in our tests, it missed measured formation enthalpies by 0.05 eV per atom and volumes by 1.5% on average. Its competing phases and elements may have used any of our builds. Put on one zero, their energies agreed within 0.13 meV per atom in nine of ten, but about one magnetic run in fifty ended in another state."}, "notes": ["A learned potential took the relaxation's first steps, and DFT finished it. No distortion of lower symmetry was looked for, except any that an order of spins or orbitals brings, so the crystal may be unstable against one.", "The hull is built from a list of measured and predicted phases of these elements, in the same method. Most of those were relaxed by a learned potential and then loosely by DFT, which in a few left the potential's cell as it was.", "The states at the Fermi level are averaged over about 0.1 eV.", "A label such as Mg1 counts that element's sites, in the structure's order.", "The formation energy is relative to hcp Mg, tetragonal In and fcc Al.", "Our list of phases has no other structure of this formula, so none was compared."], "structure": {"cell": {"a": 4.423, "c": 13.31}, "sites": [["Mg", "1a", 0, 0, 0], ["Mg", "2e", 0, 0.5, 0.5], ["Mg", "2g", 0, 0, 0.3308], ["Mg", "4i", 0, 0.5, 0.1605], ["In", "2h", 0.5, 0.5, 0.331], ["Al", "1c", 0.5, 0.5, 0]], "relaxed_in": "r²SCAN", "before_relaxation": {"source": "a calculated one from the Alexandria database", "space_group": "P4/mmm", "cell": {"a": 4.456, "c": 13.378}, "sites": [["Mg", "1a", 0, 0, 0], ["Mg", "2e", 0, 0.5, 0.5], ["Mg", "2g", 0, 0, 0.3298], ["Mg", "4i", 0, 0.5, 0.1593], ["In", "2h", 0.5, 0.5, 0.3304], ["Al", "1c", 0.5, 0.5, 0]]}}, "values": {"formation_energy_eV_per_atom": -0.069, "energy_above_hull_meV_per_atom": 9, "cohesive_energy_eV_per_atom": 2.05, "band_gap_eV": 0.0, "states_at_fermi_level_per_eV_per_atom": 0.35, "unenhanced_sommerfeld_coefficient_mJ_per_K2_per_mol_of_atoms": 0.83, "density_g_per_cm3": 3.03, "volume_Å3_per_atom": 21.7, "magnetic_order": "none", "dimensions_of_bonding": 3, "is_polar": false, "nearest_neighbours_Å": {"Mg–Al": 3.08, "Mg–Mg": 3.08, "Mg–In": 3.13}, "neighbours": {"Mg1": "8 Mg at 3.08 Å and 4 Al at 3.13 Å [cuboctahedron]", "Mg2": "8 Mg (4 at 3.13 and 4 at 3.16 Å) and 4 In at 3.15 Å [cuboctahedron]", "Mg3": "4 In at 3.13 Å and 8 Mg (4 at 3.16 and 4 at 3.17 Å) [cuboctahedron]", "Mg4": "8 Mg (2 at 3.08, 4 at 3.13 and 2 at 3.17 Å), 2 Al at 3.08 Å and 2 In at 3.17 Å [cuboctahedron]", "In": "12 Mg (4 at 3.13, 4 at 3.15 and 4 at 3.17 Å) [cuboctahedron]", "Al": "12 Mg (8 at 3.08 and 4 at 3.13 Å) [cuboctahedron]"}, "lowest_mixture_of_other_formulas": [{"formula": "Mg3In", "space_group": "Pm-3m", "share_of_atoms": 0.667, "formation_energy_eV_per_atom": -0.111, "structure_is_from": "the Materials Project"}, {"formula": "Mg3Al2", "space_group": "P4_132", "share_of_atoms": 0.208, "formation_energy_eV_per_atom": -0.018, "structure_is_from": "OQMD"}, {"formula": "Mg", "share_of_atoms": 0.125}], "energy_above_that_mixture_meV_per_atom": 9}, "notes_on_the_results": {"notes": ["The relaxed crystal is itself among the listed phases, one from Alexandria.", "No moments survive from a start with parallel spins."]}, "run_times": {"relaxation_and_ground_state": ["The learned potential PET-MAD, first guess at the structure, which DFT may not use (12 atoms): 11 s on 4 vCPUs (AMD EPYC).", "r²SCAN single point, 3 runs (12 atoms): from 10 s (128 k-points, light settings) to 17 s (128 k-points, spin-polarised, light settings) on 4 vCPUs (AMD EPYC), summing to 39 s.", "r²SCAN relaxation, 3 runs (12 atoms): from 9 s (144 k-points, 4 steps) to 10 s (384 k-points, 4 steps) on 16 vCPUs (AMD EPYC), summing to 29 s.", "r²SCAN single point with band energies (12 atoms, 243 k-points, bands at 103 k-points): 10 s on 16 vCPUs (AMD EPYC).", "Together these used 14 vCPU-minutes."]}}